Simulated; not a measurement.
{"formula": "Na2GaF5", "space_group": "Cmcm", "property": "band gap", "method": {"name": "HSE06, without phonons or spin–orbit coupling, but for the values that name the coupling", "program": "dft"}, "values": {"band_gap_eV": 8.08, "gap_type": "direct", "valence_top_at": "Γ", "conduction_bottom_at": "Γ", "least_direct_gap_eV": 8.08, "band_gap_with_spin_orbit_eV": 8.08}, "structure": {"cell": {"a": 3.901, "b": 11.242, "c": 10.443}, "sites": [["Na", "8f", 0, 0.1394, 0.0664], ["Ga", "4c", 0, 0.8364, 0.25], ["F", "4c", 0, 0.3167, 0.25], ["F", "8f", 0, 0.0485, 0.6242], ["F", "8f", 0, 0.2787, 0.617]], "relaxed_in": "r²SCAN", "starting_structure": "a calculated one from the Alexandria database"}, "ground_state": {"method": "r²SCAN", "program": "dft", "energy_above_hull_meV_per_atom": 32, "band_gap_eV": 6.64, "magnetic_order": "none"}, "notes_on_the_results": {"notes": ["Spin–orbit coupling doesn't change the gap in r²SCAN on this structure, and so is taken not to change HSE06's."], "on_the_method": {"known_error": "In our tests on 19 halides to which it gave over 6 eV, HSE06 was 2 eV narrower than the measured gap on average."}}, "run_times": {"this_property": ["HSE06 single point with band energies (16 atoms, 24 k-points, bands at 4 k-points): 19 s on 16 vCPUs (Intel Xeon).", "r²SCAN+SOC single point with band energies (16 atoms, 48 k-points, with a search for the band edges over many further k-points): 14 s on 16 vCPUs (Intel Xeon).", "Together these used 8.8 vCPU-minutes.", "Of these, the runs added for a study of the band edges with spin–orbit coupling (methods run: r²SCAN+SOC) used 3.7 vCPU-minutes.", "A calculation may also rest on runs that weren't added for it."]}}